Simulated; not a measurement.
{"formula": "Sc2W3O12", "space_group": "Pbcn", "property": "band gap under pressure", "method": {"name": "r²SCAN, from cells of slightly less and more volume with the shape and atoms relaxed, at 0 K", "program": "dft", "known_error": "In our tests of r²SCAN on nine mostly stiff crystals without moments, the gap's dE/d ln V was on average 1.0 eV from the measured one and its dE/dP 7 meV per GPa, though a soft crystal's error per GPa can be many times that."}, "notes": ["The slopes leave out spin–orbit coupling, which can change them.", "The remaining notes are on the crystal's structure and ground state.", "In a wide-gap oxide of Ti, V, Nb, Ta, Mo or W, the gap in r²SCAN is typically 0 to 15% below the measured edge of absorption, by our tests."], "structure": {"cell": {"a": 13.364, "b": 9.622, "c": 9.718}, "sites": [["Sc", "8d", 0.1189, 0.2493, 0.0342], ["W", "4c", 0, 0.9756, 0.25], ["W", "8d", 0.1444, 0.3959, 0.3808], ["O", "8d", 0.0275, 0.3215, 0.4246], ["O", "8d", 0.0603, 0.13, 0.8743], ["O", "8d", 0.0905, 0.0828, 0.1691], ["O", "8d", 0.1397, 0.4219, 0.9081], ["O", "8d", 0.1692, 0.3634, 0.2044], ["O", "8d", 0.2393, 0.3213, 0.4852]], "relaxed_in": "r²SCAN", "starting_structure": "a calculated one from the Open Quantum Materials Database"}, "values": {"gap_slope_with_pressure_meV_per_GPa": 83.8, "gap_slope_with_log_volume_eV": -2.74, "least_direct_gap_slope_with_log_volume_eV": -3.33, "hydrostatic_bulk_modulus_GPa": 32.7}, "ground_state": {"method": "r²SCAN", "program": "dft", "energy_above_hull_meV_per_atom": 0, "band_gap_eV": 4.61, "band_gap_with_spin_orbit_eV": 4.6, "magnetic_order": "none"}, "notes_on_the_results": {"notes": ["With 2% less and more volume (steps of 0.02 in ln V), and the shape and atoms relaxed, the pressure changes by +0.59 and −0.72 GPa, which is a bulk modulus of 32.7 GPa. Each 1% of volume changes a by 0.58%, b by 0.18% and c by 0.24%.", "The r²SCAN gap changes by +55 meV when squeezed and by −55 meV when stretched, so dE/d ln V is −2.74 eV and dE/dP is 83.8 meV per GPa.", "The least direct gap changes by +65 meV when squeezed and by −68 meV when stretched, so its dE/d ln V is −3.33 eV and its dE/dP is 101.8 meV per GPa."]}, "run_times": {"this_property": ["r²SCAN relaxation in a fixed cell, 8 runs (68 atoms, 36 k-points): from 58 s (3 steps) to 1.8 min (4 steps) on 16 vCPUs (Intel Xeon), summing to 12 min.", "r²SCAN single point with band energies, 3 runs (68 atoms, 8 k-points, bands at 65 k-points): 88 s to 2.6 min each on 16 vCPUs (Intel Xeon), summing to 6.2 min.", "Together these used 4.8 vCPU-hours."]}}